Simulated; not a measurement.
{"material": "amorphous SiO₂/largely crystalline HfO₂ with an oxide layer of Ca, at 3.6×10¹⁴ cations/cm²", "family": "thinner and thicker dipole layers between amorphous silica and largely crystalline hafnia", "design": {"dopant": "Ca", "codopant": null, "share": 50, "cations": 4}, "added_cations_1e14_per_cm2": {"Ca": 3.63}, "method": "Learned potentials made this structure. NEP89 quenched the two films, and PET-MAD relaxed them, and then, with every mass set to 25 u, melted the middle of the stack at 5000 K, held it at 3200 K for 4.5 ps, cooled it to 1400 K in 9 ps and then to 100 K, and relaxed it. r²SCAN in our DFT code at 500 eV (PAW, Γ point, dipole correction) then relaxed it for up to 12 steps, towards 0.12 eV/Å. Atoms tagged 0 stayed where the potentials put them, and those tagged 2 moved as one body. The undoped stacks' and crystalline oxides' values were calculated beforehand in our DFT code, with the same PAW files. A threshold shift is the vacuum step of a blank, which is the same stack with a layer of HfO₂, less this stack's. The blank's layer has as many cations as this one. What HSE06 adds to the blank is taken from a blank with eight. No cell was tested for whether bonds still join the silica to the hafnia.", "check_against_measurements": {"summary": "At these doses this method failed its check, on La, Al and Y. With 4 cations their shifts from the blank were 0.165 V off (root mean square), where predicting no shift gives 0.166, and with 12 they were 0.37 V off, against 0.29. From the stack with no layer, which wasn't the check's zero, they were 0.05 and 0.20 V off. At both doses the three came out in the measured order, and differences between them were 0.04 and 0.31 V off, against 0.26 and 0.47 for predicting none. The measured values were interpolated or scaled from other doses. The other elements, and the gap, thickness and energy, are unchecked.", "properties": {}}, "limits": "There is no silicon channel, gate metal or fixed charge, and the layer was put at the interface by hand. The potentials have no explicit long-range electrostatics. PET-MAD's energies favour large dipoles more than r²SCAN's do, so it probably exaggerates differences between layers. The slab's free faces can set its gap. The melt's height is fixed by an assumed volume for each oxide, which the added thickness mostly repeats.", "zero_of_the_shifts": "The blank only adds HfO₂ to HfO₂, which should shift nothing, yet its vacuum step lies 0.21 ± 0.05 V from that of the stack with no layer, for an unknown cause. So the zero of these shifts is unsure by about that much, and those from the blank were mostly more negative than the measured ones.", "cells": 128, "threshold_shift_V": {"mean": -0.455, "standard_error": 0.08}, "added_thickness_angstrom": {"mean": 1.026, "standard_error": 0.021}, "slab_gap_r2SCAN_plus_HSE06_opening_eV": {"mean": 4.924, "standard_error": 0.035}, "energy_per_cation_from_crystalline_oxide_eV": {"mean": -0.793, "standard_error": 0.065}, "single_cells_shifts_V": [-0.09, -1.35, 1.05, 0.57, 0.64, -1.79, -0.31, 0.41, -2.21, -0.36, -0.45, 0.32, -0.87, -0.29, -0.52, -0.62, -0.26, -1.23, 0.61, -0.57, 1.24, -0.43, -1.07, 1.37, 0.13, 0.11, 0.01, -1.38, -1.74, -0.77, -0.44, -1.35, -1.18, -0.24, 0.69, -0.45, -1.27, -0.79, -0.21, -1.85, -0.68, 0.12, -1.36, -0.58, 0.19, -0.65, -1.51, -0.19, -0.22, -0.85, -2.18, -1.87, 1.25, -0.09, -0.48, -0.11, -1.36, -1.21, -0.91, -0.82, -0.33, -1.75, -2.1, -1.2, -0.13, -0.9, -0.86, -2.69, 0.4, -1.1, -1.37, 0.09, 0.51, 0.34, -0.89, 0.83, -0.31, -0.59, 0.2, 0.24, 1.43, 0.32, 0.29, 0.32, 0.06, -0.81, -1.02, -1.2, -0.08, -1.68, 0.75, 1.83, -0.97, 1.04, -1.76, -0.14, 0.1, 0.26, -2.1, -0.63, -0.54, -0.8, -0.68, -1.08, -0.05, -1.89, 0.12, -0.63, 0.61, -0.74, -1.16, 0.54, -0.75, -0.02, 0.4, -0.28, -2.89, -1.21, 1.51, -1.37, -0.91, -1.32, 0.32, -0.16, 0.33, -0.33, 1.21, -0.36], "report": "Means over 128 cells, each ± its standard error. Learned potentials melted, quenched and relaxed them, and r²SCAN relaxed their middles further.\nThreshold shift from the blank: −0.45 ± 0.08 V. Single cells scatter by 0.91 V, with quartiles of −1.09, −0.44 and +0.15 V.\nThat is a dipole of −0.33 ± 0.06 D for each added cation, counted positive where the hafnia's side is positive.\nFrom the stack with no layer, the shift would be −0.24 ± 0.08 V. At this dose that zero came nearer the measurements, on the three elements that were compared.\nFormal ionic charges on the same atoms, with no electronic screening, would give −0.38 ± 0.32 V from the blank.\nIn 4 of the cells, HSE06 at fixed atoms moves the shift by +0.01 ± 0.01 V. That isn't included.\nNo measured shift was compared for Ca.\nCa: effective coordination number 4.6, with Ca–O bonds of 2.34 Å. Of its oxygens, 59% also bind Si and 61% Hf. Its depths have a standard deviation of 1.7 Å.\nAgainst the stack with no layer, Si–O–Si bridges change by −1.3 ± 0.2 a cell, and oxygens on just one Si by +2.9 ± 0.3. Against the blank, whose HfO₂ itself opens about two bridges, they change by +0.2 ± 0.2 and −0.2 ± 0.4.\nThickness added to the stack with no layer: +1.03 ± 0.02 Å. The melt was held 1.03 Å taller, by an assumed 28.4 Å³ for each added cation with its oxygen, so this thickness mostly repeats an input.\nGap of the whole slab: 4.92 ± 0.04 eV, against 5.13 in the blank. It is r²SCAN's mean of 3.86 eV, plus the 1.06 eV that HSE06 adds in 4 of the cells.\nIn r²SCAN the highest filled state lies 94% on O, with 25% in the two unmelted outer layers. In r²SCAN the lowest empty state lies 47% on O, 45% on Hf, 5% on Si, with 66% in the two unmelted outer layers. A state's shares are as our DFT code divides it among the atoms, and another division would give other shares.\nEnergy to take in a cation from CaO (space group 225, relaxed in r²SCAN in VASP): −0.79 ± 0.06 eV. It includes what the fast quench leaves in the glass.\nThe blank's layer has as many cations as this one. What HSE06 adds to the blank is taken from a blank with eight. No cell was tested for whether bonds still join the silica to the hafnia.\nr²SCAN's root mean square force on the melted atoms was 0.20 eV/Å before it relaxed them. The largest force left in a cell has a median of 0.10 eV/Å, and is at most 1.87.", "run_times": ["melt and quench of 2 cells with the learned potential PET-MAD, 64 runs (152 atoms): 1,801 to 5,402 s each on 4 vCPUs (AMD EPYC, Intel Xeon).", "r²SCAN relaxation in our DFT code, 128 runs (152 atoms): 85 to 883 s each on 16 vCPUs (AMD EPYC, Intel Xeon).", "HSE06 single point in our DFT code, 4 runs (152 atoms): 352 to 643 s each on 16 vCPUs (AMD EPYC, Intel Xeon)."]}